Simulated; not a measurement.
{"formula": "Sc6FeTe2", "space_group": "P-62m", "property": "phonon-limited electrical resistivity", "method": {"name": "An attempt at harmonic phonons and their coupling to each spin's electrons by linear response in PBEsol, without spin–orbit coupling", "program": "dft", "known_error": "It leaves out magnons and disorder of the spins, and in our tests it gave 0.24 to 0.79 times the measured resistivities of seven magnets that are ordered at 300 K, and Fe's current a polarisation of 21%, against 77% measured in a film (arXiv:2412.20531)."}, "notes": ["It's in PBEsol since the DFT code's linear response in r²SCAN doesn't take magnets.", "The remaining notes are on the crystal's structure and ground state.", "r²SCAN can give a metal moments that are too large, or that the real one lacks, and can choose the wrong order."], "structure": {"cell": {"a": 7.711, "c": 3.852}, "sites": [["Sc", "3f", 0.3905, 0, 0], ["Sc", "3g", 0.7645, 0, 0.5], ["Fe", "1a", 0, 0, 0], ["Te", "2d", "1/3", "2/3", 0.5]], "relaxed_in": "r²SCAN", "starting_structure": "a calculated one from the Materials Project"}, "values": {"resistivity_300K_microohm_cm": null}, "ground_state": {"method": "r²SCAN", "program": "dft", "energy_above_hull_meV_per_atom": 0, "magnetic_order": "ferromagnetic"}, "notes_on_the_results": {"notes": ["No value is given. PBEsol loses its moments, so the response would be of another state than the ground state's. Either state may be the real one."]}, "run_times": {"this_property": ["PBEsol single point, 3 runs (9 atoms): from 13 s (54 k-points, spin-polarised) to 58 s (637 k-points, spin-polarised) on 4 vCPUs (AMD EPYC), summing to 92 s.", "PBEsol relaxation (9 atoms, 250 k-points, spin-polarised, 7 steps): 22 s on 16 vCPUs (AMD EPYC).", "Together these used 12 vCPU-minutes."]}}